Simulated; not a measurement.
{"formula": "Ta4WMo", "space_group": "P4/mmm", "property": "plasma frequency and Fermi velocity", "method": {"name": "r²SCAN", "program": "The DFT code and BoltzTraP2 26.3.1", "known_error": "In our tests on 28 metals, its plasma frequencies missed the measured ones by 13% in the median and were mostly too high, most of all in the magnets Fe and FeSn, at 1.7 and 2.6 times the measured."}, "notes": ["BoltzTraP2 interpolated the bands from 192 irreducible k-points. The sums over the Fermi surface are at 300 K, without spin–orbit coupling. The plasma frequency is Drude's, unscreened. All electrons are taken to have one mean free path λ, which isn't calculated. Correlations that make electrons heavier are left out."], "structure": {"cell": {"a": 3.237, "c": 9.839}, "sites": [["Ta", "2g", 0, 0, 0.3409], ["Ta", "2h", 0.5, 0.5, 0.1604], ["W", "1a", 0, 0, 0], ["Mo", "1d", 0.5, 0.5, 0.5]], "relaxed_in": "r²SCAN", "starting_structure": "a calculated one from the Alexandria database"}, "values": {"plasma_frequency_eV": 6.6, "rms_fermi_velocity_1e5_m_per_s": 5.66, "resistivity_times_mean_free_path_1e-16_ohm_m2": 7.0, "lowest_plasma_frequency_eV": 4.79, "highest_plasma_frequency_eV": 7.34, "resistivity_times_mean_free_path_along_best_axis_1e-16_ohm_m2": 5.66, "resistivity_times_mean_free_path_along_worst_axis_1e-16_ohm_m2": 13.3}, "ground_state": {"method": "r²SCAN", "program": "dft", "energy_above_hull_meV_per_atom": 3, "magnetic_order": "none"}, "notes_on_the_results": {"notes": ["The plasma frequency is 7.34 eV in the ab plane and 4.79 along c, with a root mean square of 6.60. On their own k-mesh, these sums have 0.90 states per eV and atom at the Fermi level.", "The resistivity times λ is 5.66 × 10⁻¹⁶ Ω m² in the ab plane and 13.3 along c, with a harmonic mean of 7.00."]}, "run_times": {"this_property": ["r²SCAN single point with band energies, 3 runs (6 atoms, 432 k-points): from 12 s (bands at 84 k-points) to 25 s (bands at 320 k-points) on 4 vCPUs (AMD EPYC), summing to 54 s.", "BoltzTraP2, band interpolation and Boltzmann transport, 2 runs (6 atoms, 9 bands): 13 s (192 irreducible k-points) and 14 s (84 irreducible k-points) on 4 vCPUs (AMD EPYC).", "Together these used 5.4 vCPU-minutes."]}}